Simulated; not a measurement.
{"formula": "SrCaGaSn", "space_group": "Amm2", "property": "Mössbauer parameters", "of": {"nucleus": "119Sn"}, "method": {"name": "r²SCAN", "program": "dft", "known_error": "In our tests its isomer shifts missed 27 measured ones by 0.12 mm/s on average, and its splittings were typically a quarter off, and too large for tin(II)."}, "notes": ["The parameters are for atoms at rest. Velocities are for the γ ray of 23.87 keV. The splitting has the sign of eQVzz, for the excited level's tabulated quadrupole moment Q of −132 mb (Stone, IAEA, INDC(NDS)-0833, 2021).", "The isomer shift is against CaSnO₃ or SnO₂, from the density at the nucleus by a straight line that is fitted to the measured shifts of 27 sites. How well it ranks similar crystals hasn't been tested.", "Spin–orbit coupling is left out, which can move the gradients at and beside Sn. In our tests it moved some heavy elements' by next to nothing, and Bi's in Bi₂Se₃ by over half."], "values": {"sites": {"Sn": {"isomer_shift_mm_per_s": 1.88, "quadrupole_splitting_mm_per_s": -0.64, "Vzz_1e21_V_per_m2": 7.35, "asymmetry": 0.59, "Vzz_axis": "along a"}}}, "structure": {"cell": {"a": 4.409, "b": 4.711, "c": 11.832}, "sites": [["Sr", "2a", 0, 0, 0], ["Ca", "2b", 0.5, 0, 0.2773], ["Ga", "2b", 0.5, 0, 0.5703], ["Sn", "2a", 0, 0, 0.7139]], "relaxed_in": "r²SCAN", "starting_structure": "a calculated one from the Alexandria database"}, "ground_state": {"method": "r²SCAN", "program": "dft", "energy_above_hull_meV_per_atom": 57, "magnetic_order": "none"}, "notes_on_the_results": {"notes": ["By Löwdin's projections, Sn's valence shell holds 1.31 s and 3.15 p electrons, of which the p orbital along the axis of Vzz holds 0.92 electrons, and the two across it 1.12 each on average. These counts move charge from anions to cations, so they compare only between sites with like neighbours, and to about 0.03 electron. In our tests such counts followed large changes of a gradient, but not always those of about 10%. In a few test crystals an s electron was worth about +3.6 mm/s of shift, and a p electron −0.4."]}, "run_times": {"this_property": ["r²SCAN single point with electric field gradients, 2 runs (4 atoms): 19 s (3,234 k-points) and 37 s (8,320 k-points) on 16 vCPUs (AMD EPYC).", "r²SCAN single point (4 atoms, 1,760 k-points): 52 s on 4 vCPUs (AMD EPYC).", "Together these used 18 vCPU-minutes."]}}